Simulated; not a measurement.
{"case": "Mg in place of Ge or Si at the interface of Si₀.₅Ge₀.₅ on Si(001)", "method": "The results below are calculated by density functional theory, and not measured. Each follows the name of its functional. The learned potential PET-MAD relaxed 182 starting structures. From its lowest and displacements of the best, r²SCAN in our DFT code (PAW, 500 eV, Gaussian smearing of 0.1 eV) relaxed 31 to 0.02 eV/Å on a shifted 3×3 k-mesh, and gave the listed sites' values on 7×7. The cell keeps the clean superlattice's size. HSE06, also in our DFT code, ran on the whole cell at r²SCAN's structures. Its value is its difference from r²SCAN on 3×3, added to r²SCAN's. Taking that on 2×2 instead moves the energies and shifts that are given by up to 0.05 eV. For 1 of HSE06's sites our DFT code warned that a state with a gap or unpaired electrons might lie lower, which wasn't pursued. Band edges are the bulk crystal's in the same functional, placed in the cell by the potential at its atoms. For the lower density, only each region's lowest site, and any undistorted rival of a distorted one, were relaxed again by r²SCAN in a wider cell, with spin where they had it and values on 4×4. The meshes leave a change of under about 0.03 eV between the densities unresolved. A site has spin only where a moment is given. Nothing has spin–orbit coupling.", "check_against_measurements": "Eight partition energies, of B, P and As between Si or Ge and SiGe and of Be and Zn at junctions on GaAs and InP, were compared with values worked out from measured concentrations, after scaling to the measured alloy where that differed. r²SCAN had the preferred side right in all eight and missed them by 0.05 eV (root mean square), and HSE06 by 0.07 eV, against 0.12 eV for guessing no preference. Arsenic was tested only against Ge, and the values on Si are means over two ordered alloys, of which that with 25% Ge gave P no preference. No measurement tested the segregation energies to the interface itself, the shifts, the offsets, any interstitial, any other dopant or host, or any other sort of junction.", "numerical_checks": "In 13 cases at such junctions, r²SCAN single points in VASP came within 0.02 eV of our DFT code's for one segregation energy each and any shift, and a finer k-mesh moved those by up to 0.02 eV. A longer search found no lower site for that energy. In eight more, with Li, Na, Cu, Br, Tl, Pb, Sc and Cd, r²SCAN in VASP came within 0.03 eV.", "limits": "This is one ordered interface at 0 K, with one dopant atom in each cell. It has no steps, dislocations, vacancies, clusters or second phases, which can dominate a real sample, and nothing tests whether so much of the dopant would dissolve.", "interface": "Calculated figures here are r²SCAN's, unless another method is named. The cell is a coherent (001) superlattice of 27 Å of Si and 28 Å of Si₀.₅Ge₀.₅, in the diamond structure, at r²SCAN's lattice constant of Si (a = 5.444 Å). The Si₀.₅Ge₀.₅ is compressed by 1.9% in the plane. The Si₀.₅Ge₀.₅ is an ordered stand-in for the random alloy, in which every atom has two Ge and two Si neighbours. The atoms and the period were relaxed in r²SCAN from the ideal lattice's sites. No intermixed or stepped interface was tried, and there are no dislocations.", "definitions": "The segregation energy is that of the cell with Mg on the lowest site found at the interface, less that with it on the lowest found in one side's interior, both in place of Ge or Si. It is negative where the dopant prefers the interface, which reaches from about 3.6 Å under the boundary to 2.8 Å over it. The boundary is the height at which Si, below, meets Si₀.₅Ge₀.₅. The energies in sites count from that lowest site at the interface. Every cell is neutral and has one dopant, so in an interior too the dopants form a sheet. Its carriers can pass to the other side, 1 to 2 nm away, so that reference isn't a bulk crystal's at a set Fermi level. The shift is the rise that the dopant gives to the bands of Si₀.₅Ge₀.₅ against those of Si, from the electrostatic potential at each side's deep atoms, followed along its slope to the boundary. Only one of the cell's two interfaces is doped. An offset is the edge of Si₀.₅Ge₀.₅ less that of Si. Mg was also tried as an interstitial, with DFT only where the potential put that near the lowest. Sites that replace different atoms are compared at the chemical potentials that the crystals Si and SiGe set.", "warnings": ["The alloy is one ordered arrangement. In r²SCAN two such alloys on Si departed from a steady trend with Ge by about 0.1 eV in the conduction offset and 0.06 eV in donors' energies, so smaller values needn't have a random alloy's sign."], "dopant_density_in_1e14_per_cm2": 1.69, "segregation_energy_eV": {"from the interior of Si": {"r2SCAN": -0.49, "HSE06": -0.53}, "from the interior of Si₀.₅Ge₀.₅": {"r2SCAN": 0.06, "HSE06": 0.06}}, "band_offset_shift_eV": {"r2SCAN": null, "HSE06": null}, "lowest_site_at_the_interface": {"relaxed_in": "r2SCAN", "place": "the second atomic layer of Si₀.₅Ge₀.₅", "sort": "in place of Si", "height_over_the_boundary_A": 2.2, "neighbours": "2 Ge at 2.55 to 2.61 Å and 2 Si at 2.55 to 2.60 Å", "replaces_atom": 87}, "partition_energy_eV": {"inside Si₀.₅Ge₀.₅ less inside Si": {"r2SCAN": -0.55, "HSE06": -0.59}}, "band_offsets_eV": {"r2SCAN": {"clean": {"valence": 0.33, "conduction": 0.1}}, "HSE06": {"clean": {"valence": 0.38, "conduction": 0.08}}}, "at_a_lower_density_in_r2SCAN": {"dopant_density_in_1e14_per_cm2": 0.84, "segregation_energy_eV": {"from the interior of Si": -0.5, "from the interior of Si₀.₅Ge₀.₅": 0.08}, "band_offset_shift_eV": null, "neighbours_at_the_interface": "2 Si at 2.53 to 2.54 Å and 2 Ge at 2.53 to 2.54 Å"}, "sites": [{"relaxed_in": "r2SCAN", "place": "the interior of Si", "sort": "in place of Si", "height_over_the_boundary_A": -14.3, "neighbours": "4 Si at 2.59 Å", "replaces_atom": 37, "counts_as_the_interface": false, "energy_eV": {"r2SCAN": 0.49, "HSE06": 0.53}}, {"relaxed_in": "r2SCAN", "place": "the sixth atomic layer of Si", "sort": "in place of Si", "height_over_the_boundary_A": -7.5, "neighbours": "4 Si at 2.56 to 2.62 Å", "replaces_atom": 57, "counts_as_the_interface": false, "energy_eV": {"r2SCAN": 0.5}}, {"relaxed_in": "r2SCAN", "place": "the third atomic layer of Si", "sort": "in place of Si", "height_over_the_boundary_A": -3.3, "neighbours": "4 Si at 2.56 to 2.64 Å", "replaces_atom": 71, "counts_as_the_interface": true, "energy_eV": {"r2SCAN": 0.44}, "band_offset_shift_eV": {"r2SCAN": null}}, {"relaxed_in": "r2SCAN", "place": "the first atomic layer of Si", "sort": "in place of Si", "height_over_the_boundary_A": -0.6, "neighbours": "3 Si at 2.56 to 2.62 Å and 1 Ge at 2.64 Å", "replaces_atom": 77, "counts_as_the_interface": true, "energy_eV": {"r2SCAN": 0.25}, "band_offset_shift_eV": {"r2SCAN": null}}, {"relaxed_in": "r2SCAN", "place": "the first atomic layer of Si₀.₅Ge₀.₅", "sort": "in place of Si", "height_over_the_boundary_A": 0.7, "neighbours": "3 Si at 2.55 to 2.61 Å and 1 Ge at 2.62 Å", "replaces_atom": 83, "counts_as_the_interface": true, "energy_eV": {"r2SCAN": 0.21}, "band_offset_shift_eV": {"r2SCAN": null}}, {"relaxed_in": "r2SCAN", "place": "the second atomic layer of Si₀.₅Ge₀.₅", "sort": "in place of Ge", "height_over_the_boundary_A": 2.1, "neighbours": "2 Si at 2.55 to 2.60 Å and 2 Ge at 2.55 to 2.61 Å", "replaces_atom": 85, "counts_as_the_interface": true, "energy_eV": {"r2SCAN": 0.09, "HSE06": 0.13}, "band_offset_shift_eV": {"r2SCAN": null, "HSE06": null}}, {"relaxed_in": "r2SCAN", "place": "the second atomic layer of Si₀.₅Ge₀.₅", "sort": "in place of Si", "height_over_the_boundary_A": 2.2, "neighbours": "2 Ge at 2.55 to 2.61 Å and 2 Si at 2.55 to 2.60 Å", "replaces_atom": 87, "counts_as_the_interface": true, "energy_eV": {"r2SCAN": 0.0, "HSE06": 0.0}, "band_offset_shift_eV": {"r2SCAN": null, "HSE06": null}}, {"relaxed_in": "r2SCAN", "place": "the interior of Si₀.₅Ge₀.₅", "sort": "in place of Ge", "height_over_the_boundary_A": 13.3, "neighbours": "2 Si at 2.56 to 2.57 Å and 2 Ge at 2.57 Å", "replaces_atom": 117, "counts_as_the_interface": false, "energy_eV": {"r2SCAN": 0.06}}, {"relaxed_in": "r2SCAN", "place": "the interior of Si₀.₅Ge₀.₅", "sort": "in place of Si", "height_over_the_boundary_A": 13.4, "neighbours": "2 Si at 2.57 Å and 2 Ge at 2.57 to 2.58 Å", "replaces_atom": 119, "counts_as_the_interface": false, "energy_eV": {"r2SCAN": -0.06, "HSE06": -0.06}}], "change_in_an_electrons_potential_energy": {"about": "In r²SCAN, with the dopant on that lowest site: the median over the other atoms in slices of 4 Å, against the deep atoms of Si.", "height_over_the_boundary_A": [-26, -22, -18, -14, -10, -6, -2, 2, 6, 11, 14, 18, 22, 26], "eV": [-0.03, -0.02, -0.01, 0.0, 0.01, 0.03, 0.04, -0.06, -0.06, -0.06, -0.07, -0.06, -0.05, -0.04]}, "why_null": ["For r²SCAN's shift, HSE06's shift, the lower density's shift and a shift in sites: the doped cell has a partly filled band or bent bands, so that the shift depends on where it's read."], "structures": {"about": "Cartesian positions in Å, both relaxed in r²SCAN. The doped one has the lowest site at the interface, and began from PET-MAD's relaxed structure. Atoms count from 1.", "cell": [[7.6995, 0.0, 0.0], [0.0, 7.6995, 0.0], [0.0, 0.0, 55.3415]], "boundary_z": 27.25, "clean": ["Si 0.008 -0.029 0.707", "Si 3.858 3.821 0.707", "Si 3.843 0.025 0.694", "Si -0.007 3.874 0.694", "Si 1.928 0.006 2.065", "Si 5.778 3.856 2.066", "Si 5.772 -0.008 2.053", "Si 1.922 3.841 2.052", "Si 1.918 1.927 3.427", "Si 5.767 5.777 3.427", "Si 1.932 5.771 3.414", "Si 5.782 1.921 3.414", "Si 3.852 1.925 4.776", "Si 0.003 5.775 4.775", "Si 3.846 5.772 4.788", "Si -0.003 1.922 4.788", "Si 0.001 -0.004 6.144", "Si 3.850 3.846 6.144", "Si 3.849 0.001 6.142", "Si -0.001 3.851 6.142", "Si 1.925 0.000 7.505", "Si 5.775 3.850 7.505", "Si 5.774 -0.003 7.503", "Si 1.924 3.847 7.503", "Si 1.923 1.924 8.866", "Si 5.773 5.774 8.866", "Si 1.926 5.773 8.864", "Si 5.775 1.923 8.864", "Si 3.850 1.924 10.226", "Si 0.000 5.773 10.226", "Si 3.849 5.773 10.227", "Si -0.001 1.924 10.227", "Si -0.001 -0.002 11.588", "Si 3.850 3.848 11.588", "Si 3.849 -0.001 11.588", "Si 0.000 3.849 11.588", "Si 1.924 -0.001 12.949", "Si 5.774 3.849 12.949", "Si 5.774 -0.001 12.949", "Si 1.925 3.848 12.949", "Si 1.925 1.923 14.311", "Si 5.774 5.773 14.311", "Si 1.924 5.774 14.310", "Si 5.774 1.924 14.310", "Si 3.849 1.923 15.672", "Si 0.000 5.773 15.672", "Si 3.849 5.774 15.672", "Si 0.000 1.924 15.672", "Si -0.001 -0.001 17.032", "Si 3.849 3.849 17.032", "Si 3.850 -0.002 17.034", "Si 0.000 3.848 17.034", "Si 1.923 -0.001 18.394", "Si 5.773 3.849 18.393", "Si 5.775 0.000 18.395", "Si 1.925 3.849 18.395", "Si 1.925 1.923 19.755", "Si 5.775 5.773 19.755", "Si 1.924 5.775 19.757", "Si 5.774 1.925 19.757", "Si 3.849 1.922 21.118", "Si -0.001 5.772 21.118", "Si 3.851 5.778 21.116", "Si 0.001 1.928 21.116", "Si -0.003 0.002 22.472", "Si 3.847 3.852 22.472", "Si 3.852 -0.001 22.485", "Si 0.003 3.849 22.485", "Si 1.917 -0.001 23.833", "Si 5.768 3.848 23.833", "Si 5.782 0.004 23.846", "Si 1.932 3.854 23.846", "Si 1.929 1.919 25.195", "Si 5.779 5.769 25.195", "Si 1.922 5.784 25.208", "Si 5.772 1.934 25.208", "Si 3.844 1.901 26.567", "Si -0.007 5.751 26.567", "Si 3.858 5.804 26.553", "Si 0.008 1.955 26.553", "Ge -0.032 0.011 27.934", "Ge 3.818 3.860 27.934", "Si 3.875 -0.005 27.949", "Si 0.025 3.845 27.950", "Ge 1.940 -0.030 29.343", "Ge 5.789 3.819 29.343", "Si 5.756 0.026 29.358", "Si 1.906 3.877 29.358", "Ge 1.954 1.942 30.748", "Ge 5.804 5.792 30.748", "Si 1.897 5.758 30.763", "Si 5.746 1.907 30.763", "Si 3.866 1.905 32.169", "Si 0.016 5.754 32.169", "Ge 3.832 5.799 32.154", "Ge -0.018 1.949 32.154", "Ge -0.024 -0.017 33.567", "Ge 3.826 3.833 33.566", "Si 3.870 0.018 33.569", "Si 0.020 3.867 33.569", "Ge 1.945 -0.023 34.973", "Ge 5.794 3.827 34.972", "Si 5.754 0.022 34.976", "Si 1.905 3.871 34.975", "Ge 1.948 1.946 36.379", "Ge 5.797 5.796 36.379", "Si 1.903 5.756 36.381", "Si 5.753 1.907 36.381", "Si 3.869 1.906 37.788", "Si 0.018 5.756 37.787", "Ge 3.828 5.797 37.785", "Ge -0.021 1.948 37.785", "Ge -0.023 -0.020 39.192", "Ge 3.827 3.830 39.192", "Si 3.869 0.020 39.192", "Si 0.019 3.870 39.192", "Ge 1.945 -0.021 40.598", "Ge 5.796 3.829 40.598", "Si 5.754 0.021 40.598", "Si 1.904 3.871 40.598", "Ge 1.945 1.948 42.004", "Ge 5.796 5.797 42.004", "Si 1.904 5.756 42.004", "Si 5.754 1.906 42.004", "Si 3.869 1.907 43.410", "Si 0.019 5.756 43.410", "Ge 3.827 5.797 43.410", "Ge -0.023 1.947 43.411", "Ge -0.022 -0.021 44.818", "Ge 3.828 3.829 44.817", "Si 3.868 0.021 44.815", "Si 0.018 3.871 44.815", "Ge 1.948 -0.020 46.224", "Ge 5.796 3.830 46.224", "Si 5.752 0.021 46.221", "Si 1.903 3.870 46.221", "Ge 1.945 1.949 47.629", "Ge 5.793 5.799 47.630", "Si 1.904 5.755 47.627", "Si 5.754 1.905 47.627", "Si 3.870 1.909 49.033", "Si 0.019 5.759 49.032", "Ge 3.825 5.792 49.036", "Ge -0.024 1.943 49.036", "Ge -0.018 -0.023 50.448", "Ge 3.832 3.826 50.448", "Si 3.865 0.022 50.433", "Si 0.016 3.872 50.433", "Ge 1.954 -0.016 51.854", "Ge 5.804 3.833 51.854", "Si 5.746 0.018 51.839", "Si 1.897 3.869 51.839", "Ge 1.939 1.957 53.259", "Ge 5.790 5.806 53.259", "Si 1.906 5.749 53.245", "Si 5.756 1.899 53.244", "Si 3.875 1.930 54.652", "Si 0.025 5.780 54.653", "Ge 3.818 5.765 54.668", "Ge -0.032 1.915 54.668"], "doped": ["Si -0.049 0.063 0.634", "Si 3.801 3.913 0.634", "Si 3.786 0.117 0.620", "Si -0.064 3.966 0.620", "Si 1.871 0.097 1.987", "Si 5.721 3.947 1.987", "Si 5.715 0.082 1.973", "Si 1.865 3.932 1.973", "Si 1.860 2.018 3.343", "Si 5.709 5.867 3.343", "Si 1.874 5.861 3.330", "Si 5.724 2.012 3.330", "Si 3.795 2.015 4.686", "Si -0.055 5.864 4.686", "Si 3.789 5.862 4.699", "Si -0.061 2.012 4.699", "Si -0.057 0.086 6.049", "Si 3.792 3.935 6.049", "Si 3.790 0.091 6.047", "Si -0.060 3.941 6.047", "Si 1.867 0.089 7.405", "Si 5.716 3.939 7.405", "Si 5.715 0.087 7.402", "Si 1.866 3.936 7.404", "Si 1.864 2.013 8.761", "Si 5.714 5.863 8.760", "Si 1.867 5.862 8.759", "Si 5.716 2.012 8.758", "Si 3.791 2.011 10.115", "Si -0.060 5.862 10.115", "Si 3.790 5.862 10.117", "Si -0.060 2.011 10.117", "Si -0.060 0.086 11.472", "Si 3.791 3.936 11.471", "Si 3.790 0.087 11.473", "Si -0.061 3.937 11.470", "Si 1.865 0.086 12.828", "Si 5.714 3.936 12.828", "Si 5.715 0.086 12.830", "Si 1.865 3.936 12.824", "Si 1.864 2.012 14.181", "Si 5.714 5.859 14.185", "Si 1.864 5.858 14.181", "Si 5.714 2.012 14.185", "Si 3.787 2.012 15.539", "Si -0.059 5.857 15.539", "Si 3.787 5.858 15.539", "Si -0.059 2.012 15.539", "Si -0.058 0.085 16.890", "Si 3.786 3.935 16.898", "Si 3.784 0.085 16.891", "Si -0.059 3.934 16.900", "Si 1.862 0.084 18.253", "Si 5.712 3.933 18.252", "Si 5.713 0.084 18.237", "Si 1.865 3.934 18.261", "Si 1.864 2.004 19.614", "Si 5.712 5.866 19.597", "Si 1.863 5.863 19.616", "Si 5.711 2.000 19.598", "Si 3.795 1.997 20.964", "Si -0.073 5.864 20.962", "Si 3.797 5.868 20.963", "Si -0.070 2.001 20.960", "Si -0.069 0.084 22.329", "Si 3.802 3.933 22.296", "Si 3.796 0.082 22.342", "Si -0.083 3.932 22.302", "Si 1.857 0.079 23.684", "Si 5.705 3.929 23.685", "Si 5.721 0.086 23.714", "Si 1.862 3.933 23.611", "Si 1.860 2.044 24.986", "Si 5.719 5.843 25.059", "Si 1.858 5.817 24.997", "Si 5.713 2.021 25.072", "Si 3.743 2.001 26.388", "Si -0.032 5.816 26.399", "Si 3.760 5.863 26.375", "Si -0.021 2.038 26.391", "Ge -0.054 0.080 27.716", "Ge 3.740 3.940 27.806", "Si 3.706 0.075 27.688", "Si -0.006 3.922 27.818", "Ge 1.870 0.054 29.237", "Ge 5.737 3.901 29.195", "Mg 5.665 0.157 29.318", "Si 1.851 3.964 29.265", "Ge 1.909 2.032 30.663", "Ge 5.766 5.736 30.839", "Si 1.847 5.843 30.681", "Si 5.707 2.210 30.914", "Si 3.773 2.053 32.170", "Si 0.009 5.800 32.162", "Ge 3.751 5.857 32.138", "Ge -0.006 2.092 32.164", "Ge -0.070 0.074 33.524", "Ge 3.709 3.941 33.623", "Si 3.813 0.115 33.526", "Si 0.031 3.968 33.631", "Ge 1.893 0.073 34.946", "Ge 5.740 3.924 34.944", "Si 5.702 0.118 34.932", "Si 1.852 3.977 35.079", "Ge 1.895 2.013 36.399", "Ge 5.745 5.898 36.352", "Si 1.853 5.888 36.410", "Si 5.700 1.998 36.353", "Si 3.828 1.991 37.778", "Si -0.046 5.868 37.782", "Ge 3.791 5.909 37.781", "Ge -0.086 2.034 37.775", "Ge -0.091 0.080 39.192", "Ge 3.778 3.927 39.167", "Si 3.829 0.120 39.193", "Si -0.038 3.968 39.167", "Ge 1.892 0.077 40.576", "Ge 5.743 3.925 40.575", "Si 5.700 0.120 40.603", "Si 1.851 3.967 40.567", "Ge 1.892 2.047 41.975", "Ge 5.741 5.888 41.986", "Si 1.850 5.850 41.974", "Si 5.700 2.010 41.989", "Si 3.812 2.006 43.383", "Si -0.032 5.850 43.381", "Ge 3.770 5.890 43.382", "Ge -0.073 2.046 43.383", "Ge -0.075 0.075 44.782", "Ge 3.770 3.925 44.788", "Si 3.812 0.117 44.779", "Si -0.033 3.967 44.785", "Ge 1.893 0.075 46.185", "Ge 5.742 3.926 46.185", "Si 5.698 0.115 46.179", "Si 1.848 3.966 46.188", "Ge 1.889 2.043 47.588", "Ge 5.739 5.895 47.585", "Si 1.849 5.851 47.586", "Si 5.699 1.999 47.582", "Si 3.815 2.003 48.985", "Si -0.036 5.854 48.985", "Ge 3.771 5.888 48.988", "Ge -0.080 2.036 48.988", "Ge -0.075 0.071 50.396", "Ge 3.776 3.921 50.395", "Si 3.810 0.116 50.380", "Si -0.041 3.965 50.379", "Ge 1.898 0.077 51.796", "Ge 5.748 3.927 51.796", "Si 5.690 0.111 51.782", "Si 1.841 3.961 51.780", "Ge 1.883 2.049 53.196", "Ge 5.733 5.899 53.196", "Si 1.850 5.841 53.181", "Si 5.700 1.992 53.181", "Si 3.819 2.023 54.584", "Si -0.031 5.872 54.584", "Ge 3.761 5.857 54.599", "Ge -0.088 2.007 54.600"]}, "run_times": ["r²SCAN relaxation in our DFT code, 45 runs (160 to 320 atoms): 76 to 686 s each on 16 vCPUs (AMD EPYC, Intel Xeon).", "search of the dopant's sites with the learned potential PET-MAD (160 atoms): 467 s on 16 vCPUs (AMD EPYC).", "r²SCAN single point in our DFT code, 31 runs (2 to 160 atoms): 4 to 326 s each on 16 vCPUs (AMD EPYC, Intel Xeon).", "r²SCAN single point in our DFT code, 9 runs (160 atoms): 396 to 1,040 s each on 60 vCPUs (Intel Xeon).", "HSE06 single point in our DFT code, 5 runs (160 atoms): 163 to 244 s each on 32 vCPUs (AMD EPYC).", "HSE06 single point in our DFT code, 7 runs (2 to 160 atoms): 7 to 221 s each on 16 vCPUs (AMD EPYC).", "r²SCAN single point in our DFT code, 4 runs (320 atoms): 284 to 390 s each on 32 vCPUs (AMD EPYC).", "r²SCAN band edges of a bulk crystal in our DFT code, 4 runs (2 to 8 atoms): 4 to 14 s each on 16 vCPUs (AMD EPYC).", "HSE06 band edges of a bulk crystal in our DFT code, 2 runs (2 to 8 atoms): 6 to 22 s each on 16 vCPUs (AMD EPYC)."]}